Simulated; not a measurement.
{"formula": "SrCu2GeS4", "space_group": "P3_221", "property": "point defect", "of": {"defect": "Cu on Ge's site"}, "method": {"name": "r²SCAN supercell at one k-point, searched from several starting structures in PBEsol, corrected for its size, and set against HSE06's band edges", "program": "VASP 6.6.1, with our DFT code for the band edges and the permittivity, and pydefect 0.10.1 for the correction", "known_error": "This sort of defect wasn't checked systematically, but donors' levels deeper than 0.1 eV were 0.4 eV from measured ones on average, and anion vacancies' 0.6 eV; formation energies were 0.5 eV off for Schottky and Frenkel pairs, nearly all in halides, and a like calculation of neutral oxygen vacancies was 0.8 eV off."}, "notes": ["Charges from +3 to −3 were calculated, in a supercell of 72 atoms whose images lie 10.6 Å apart. There, at one mean-value k-point, away from Γ, VASP relaxed 21 defect structures with PBEsol, and then, with r²SCAN, the best at each charge that the defect held. A relaxation stops, often at its first step in the second functional, once it is predicted to gain under 4 meV more in the first or 8 meV in the second, and that gain is counted. One that runs out of steps may have up to 50 meV left. The size correction (after Kumagai and Oba) uses a static permittivity of 10.7 to 11.0 by axis.", "Each charge's spin was chosen at a k-point that splits degenerate levels, and in PBEsol unless another came close there, so a higher one may be the true one. Only the nearest neighbours are listed, so longer bonds may be left out.", "The remaining notes are on the crystal's structure and ground state.", "r²SCAN puts Cu's and Ag's filled d levels too high, so such a compound's gap is typically 0.6 to 1.1 eV too narrow, and can close."], "caution": "Some of these results are doubtful; see the notes after them.", "values": {"host_band_gap_eV": 2.39, "stable_charges": null, "transition_levels": [{"charges": "0/-1", "above_valence_band_eV": null, "below_conduction_band_eV": null}, {"charges": "-1/-2", "above_valence_band_eV": null, "below_conduction_band_eV": null}, {"charges": "-2/-3", "above_valence_band_eV": 2.06, "below_conduction_band_eV": 0.33}], "formation_energy_with_fermi_level_at_valence_band_top_eV": {"0": null, "-1": null, "-2": 3.55, "-3": 5.61}, "formation_energy_with_fermi_level_in_mid_gap_eV": null, "growth_for_these_energies": {"favours_the_defect": "most", "chemical_potentials_from_elements_at_0_K_eV": {"Cu": 0.0, "Ge": -0.21}, "in_equilibrium_with": ["solid SrS from the Materials Project", "solid Cu₃GeS₄ from Alexandria"]}, "opposite_growth": {"chemical_potentials_from_elements_at_0_K_eV": {"Cu": -0.2, "Ge": 0.0}, "in_equilibrium_with": ["elemental Ge", "solid Cu₅Ge₂S₇ (structure by analogy)", "solid Sr₂Ge₂S₅ (structure by analogy)"], "adds_to_formation_energy_eV": 0.41}, "unpaired_electrons": {"0": null, "-1": null, "-2": 1, "-3": 0}}, "structure": {"cell": {"a": 6.138, "c": 15.208}, "sites": [["Sr", "3a", 0.4454, 0, "2/3"], ["Cu", "6c", 0.0752, 0.4237, 0.5782], ["Ge", "3b", 0.2854, 0, "1/6"], ["S", "6c", 0.0371, 0.5277, 0.948], ["S", "6c", 0.1022, 0.7674, 0.5022]], "relaxed_in": "r²SCAN", "starting_structure": "a measured one from the Crystallography Open Database"}, "ground_state": {"method": "r²SCAN", "program": "our DFT code", "energy_above_hull_meV_per_atom": 0, "magnetic_order": "none"}, "notes_on_the_results": {"notes": ["Aligned by the mean electrostatic potential, HSE06's valence-band top lies 0.65 eV below r²SCAN's, and its conduction-band bottom 0.19 eV above r²SCAN's, whose gap is 1.54 eV with the supercell's settings. Unless it is said below, a deep level stays put while those edges move, so its depth changes by that edge's shift.", "It isn't clear whether one of its orbitals shifts with a band edge from r²SCAN to HSE06, which leaves its donor level unsettled.", "At a charge of −3, it has 4 S at 2.28 Å, where Ge had 4 S at 2.23 Å. At a charge of −2, with one unpaired electron and 32% of the atoms' spin on one Cu, it has 4 S at 2.25 to 2.29 Å, where Ge had 4 S at 2.23 Å. At a charge of −1, with two unpaired electrons, it has 4 S at 2.26 Å, where Ge had 4 S at 2.23 Å. At a charge of 0, with one unpaired electron and 48% of the atoms' spin on one Cu and two S, it has 4 S at 2.25 Å, where Ge had 4 S at 2.23 Å. At a charge of +1, with two unpaired electrons and 32% of the atoms' spin on one Cu and two S, it has 4 S at 2.25 Å, where Ge had 4 S at 2.23 Å.", "The following capture's numbers are only for information, and aren't settled, since the energy of one of its two charges isn't. At a charge of −2 the defect can capture a hole from the valence-band top, which frees 1.31 eV. The atoms then move, by 2.0 amu^½ Å in mass-weighted distance, and give 0.14 eV to phonons, so the emission peaks at 1.17 eV. Of that relaxation, 0.07 eV is the correction for the cell's size, mostly for the ions' polarisation beyond it. The motion and its forces are only those within the cell. They relax too little within the cell for the phonons' energy to be told from noise, but by a classical estimate the band is 0.20 eV wide at half its height at 300 K. As it came, that energy is 24 meV, for a Huang–Rhys factor of 6.0, which is only for information. The two states' parabolas cross 2.4 eV up, which is the classical barrier to capture without light. Any error in HSE06's gap passes into these energies. This isn't the light of a transition within Cu's own d or f shells, which wasn't calculated. With so little relaxation the barrier can't be told from noise either. In our tests in GaN, this method's emission peaks were 0.15 to 0.9 eV too low.", "Where Cu has a partly filled d or f shell, its levels are less sure, since r²SCAN misplaces such a shell. The spin isn't settled, since with three unpaired electrons the charge of 0 lies only about 0.09 eV higher than with one; and with no unpaired electrons the charge of −1 lies only about 0.02 eV higher than with two.", "This method gives each carrier all of its band edge's move from r²SCAN to HSE06, or none of it, though a carrier may really take a part. Carriers that several atoms near the defect share are given none, which may leave the calculated state too low at a charge of +3, +2, +1, 0, −1 and −2. Carriers in a wide orbital are given all of it, which raises the calculated state by 2.6 eV at a charge of +3 and 1.3 eV at +2, and may be too much. So the energy at a charge of +3, +2, +1, 0 or −1 turns on that, and isn't settled. That leaves the list of stable charges, the formation energy in mid-gap and the levels (+1/0), (0/−1) and (−1/−2) unsettled.", "The energy at a charge of +1 turns on whether one of its orbitals shifts with a band edge from r²SCAN to HSE06, so neither that nor its levels are settled. Whether a charge more positive than 0 is stable isn't known, since that turns on an energy that this method can't give.", "These numbers aren't settled, and are only for information. In mid-gap the formation energy came out at 1.05 eV.", "With the Fermi level less than 0.61 eV below the conduction-band bottom its energy is below zero, so it would form until it had pushed the Fermi level back.", "With two or more holes, this defect may have a lower structure than the search found, since the atoms around it can then bond or move in more ways than were tried. So the values that this is likeliest to change aren't given, and the others are for the structures that were found.", "The remaining notes are on the crystal's structure and ground state.", "The crystal's relaxation began in space group P3_2 with 24 atoms in the primitive cell, and ended within 0.03 Å of the higher symmetry of space group P3_221.", "An estimate puts this formula's other structure higher. It rests on a stored DFT result in ABINIT's r²SCAN, shifted by a fit to the scale of our DFT code's r²SCAN. Only the shift depends on a structure that a learned potential relaxed."]}, "run_times": {"this_property": ["Our DFT code, r²SCAN single point, 2 runs (24 atoms): 23 s (72 k-points) and 28 s (32 k-points) on 4 vCPUs.", "Our DFT code, HSE06 single point with band energies (24 atoms, 32 k-points, bands at 4 k-points): 4.4 min on 16 vCPUs (AMD EPYC).", "Our DFT code, r²SCAN single point with band energies (24 atoms, 50 k-points, bands at 4 k-points): 16 s on 16 vCPUs (AMD EPYC).", "Our DFT code, r²SCAN DFPT Γ-point phonons, permittivity and Born charges with their ground state (24 atoms, 36 k-points, further k-points of its own for the field's response): 4.0 min on 16 vCPUs (Intel Xeon).", "pydefect, finite-size charge corrections, 33 runs: 2 to 8 s each on 4 vCPUs, summing to 98 s.", "Its runs, timed or not, include those on the perfect crystal, and any on an element, but not those behind its hull of competing phases."]}}